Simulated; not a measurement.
{"formula": "NaInSnS4", "space_group": "I-4", "property": "point defect", "of": {"defect": "Zr on In's site"}, "method": {"name": "r²SCAN+rVV10 supercell at one k-point, searched from several starting structures in PBEsol, corrected for its size, and set against HSE06's band edges", "program": "VASP 6.6.1, with our DFT code for the band edges and the permittivity, and pydefect 0.10.1 for the correction"}, "notes": ["Charges from +1 to −1 were calculated, in a supercell of 56 atoms whose images lie 12.8 Å apart. There, at one mean-value k-point, away from Γ, VASP relaxed nine defect structures with PBEsol, and then, with r²SCAN+rVV10, the best at each charge that the defect held. A relaxation stops, often at its first step in the second functional, once it is predicted to gain under 4 meV more in the first or 8 meV in the second, and that gain is counted. One that runs out of steps may have up to 50 meV left. The size correction (after Kumagai and Oba) uses a static permittivity of 7.5 to 9.8 by axis.", "Only the nearest neighbours are listed, so longer bonds may be left out.", "The remaining notes are on the crystal's structure and ground state.", "The gap in r²SCAN+rVV10 is typically 20 to 30% too narrow, by our tests."], "caution": "Some of these results are doubtful; see the notes after them.", "values": {"stable_charges": null, "transition_levels": null, "formation_energy_with_fermi_level_at_valence_band_top_eV": null, "formation_energy_with_fermi_level_in_mid_gap_eV": null}, "structure": {"cell": {"a": 6.399, "c": 8.996}, "sites": [["Na", "2a", 0, 0, 0], ["In", "2c", 0, 0.5, 0.25], ["Sn", "2b", 0, 0, 0.5], ["S", "8g", 0.2242, 0.2227, 0.3563]], "relaxed_in": "r²SCAN+rVV10", "starting_structure": "a calculated one from the Alexandria database"}, "ground_state": {"method": "r²SCAN+rVV10", "program": "our DFT code", "energy_above_hull_meV_per_atom": 81, "magnetic_order": "none"}, "notes_on_the_results": {"notes": ["The band edges are HSE06's, by our DFT code, 3.2 eV apart. Aligned by the mean electrostatic potential, HSE06's valence-band top lies 0.39 eV below r²SCAN+rVV10's, and its conduction-band bottom 0.19 eV above r²SCAN+rVV10's, whose gap is 2.60 eV with the supercell's settings. These values leave out spin–orbit coupling, which hardly changes the ground state's gap. Unless it is said below, a deep level stays put while those edges move, so its depth changes by that edge's shift.", "The defect's levels aren't settled, since at a charge of −1 the whole cell rearranged. Started from the same rearrangement, the perfect supercell gains nothing that matters in PBEsol, so the rearrangement is the defect's own, and reaches too far for this cell.", "The study goes on without counting those runs of the defect, so none of the numbers below is settled. That leaves no calculated state at a charge of −1, though one there may be stable. It may lie far lower, so any formation energy below may be far too high, and any charge beyond those that were calculated is a guess. As the Fermi level rises through the gap, the defect's charge goes from +1 to 0. (+1/0) lies 2.36 eV above the valence-band top and 0.81 eV below the conduction-band bottom: its electron traps itself on a single Zr (one with 4 S neighbours). That comes from the closed shell's own orbital, counted from the band edge, which avoids the self-interaction that spreads such a carrier. This level moves with that edge, so HSE06's shift is no part of its depth. A missing state could only deepen the donor level.", "At a charge of +1, it has 4 S at 2.45 Å, where In had 4 S at 2.47 Å. At a charge of 0 the defect has the trapped electron. 57% of its orbital is on one Zr. The Zr's 4 bonds to S, of 2.45 Å, hardly change. Farther out, four S at 6.01 Å move most, by 0.06 Å.", "Formation energy, not settled: 0.88 eV with the Fermi level in mid-gap (−0.71 eV at the valence-band top and 1.65 eV at the conduction-band bottom), under the conditions of growth that favour the defect most, with chemical potentials, counted from the elements at 0 K, of −4.50 eV for Zr and −1.36 eV for In, in equilibrium with solid SnS₂ from the Materials Project, solid Na₃In₃SnS₈ from Alexandria, solid Na₂ZrS₃ from the Materials Project and solid ZrSnS₃ from the Materials Project. Where the energy is below zero, the defect would form until it had moved the Fermi level. These energies put the crystal 79 meV per atom above its competing phases of other formulas, so it is taken as level with them, which narrows the chemical potentials' range or fixes them.", "At a charge of 0 the defect can capture a hole from the valence-band top, which frees 2.36 eV. Its luminescence isn't settled, since its levels aren't, so these numbers are only for information. The atoms then move, by 1.9 amu^½ Å in mass-weighted distance, and give 0.24 eV to phonons, so the emission peaks at 2.12 eV. Of that relaxation, 0.15 eV is the correction for the cell's size, mostly for the ions' polarisation beyond it. The motion and its forces are only those within the cell. By the forces that set off that motion, the phonons' mean energy is 34 meV, and so the Huang–Rhys factor is 7.1. That makes the band 0.21 eV wide at half its height in the cold, and 0.28 eV at 300 K. The two states' parabolas cross 4.6 eV up, which is the classical barrier to capture without light. Any error in HSE06's gap passes into these energies.", "At a charge of −1 at least one starting structure didn't settle, or rearranged the whole cell, and is left out. Where Zr has a partly filled d or f shell, its levels are less sure, since r²SCAN misplaces such a shell.", "These further numbers aren't settled. A state at a charge of −1 isn't counted, since the whole cell rearranged. If it is counted, then by r²SCAN+rVV10's own states, at +1, 0 and −1, without the trapped one, (+1/−1) lies 0.80 eV below the conduction-band bottom.", "The remaining notes are on the crystal's structure and ground state.", "The crystal lies 81 meV per atom above another structure of this formula, one from our own calculations in space group P2/m."], "on_the_method": {"known_error": "Twenty donors' levels were 0.15 eV from measured ones on average, but the seven deeper than 0.1 eV were 0.4 off and the worst 1.4; formation energies were 0.5 eV off for Schottky and Frenkel pairs, nearly all in halides, and a like calculation of neutral oxygen vacancies was 0.8 eV off."}}, "run_times": {"this_property": ["Our DFT code, r²SCAN single point, 2 runs (7 atoms): 8 s (4×4×4 k-mesh) and 12 s (192 k-points) on 4 vCPUs (Intel Xeon).", "Our DFT code, r²SCAN single point with band energies, 3 runs (7 atoms): from 6 s (4×4×4 k-mesh, bands at 3 k-points) to 17 s (4×4×4 k-mesh, bands at 75 k-points) on 4 vCPUs (Intel Xeon), summing to 31 s.", "Our DFT code, HSE06 single point with band energies (7 atoms, 4×4×4 k-mesh, bands at 2 k-points): 33 s on 16 vCPUs (Intel Xeon).", "Our DFT code, r²SCAN DFPT Γ-point phonons, permittivity and Born charges with their ground state (7 atoms, 75 k-points, further k-points of its own for the field's response): 21 s on 16 vCPUs (Intel Xeon).", "pydefect, finite-size charge corrections, 16 runs: 2 to 4 s each on 4 vCPUs, summing to 43 s.", "Its runs, timed or not, include those on the perfect crystal, and any on an element, but not those behind its hull of competing phases."]}}